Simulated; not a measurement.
{"formula": "Be4B", "space_group": "P4/nmm", "property": "relaxed structure and ground state", "method": {"name": "HSEsol", "program": "dft", "in_general": "The crystal is relaxed with density functional theory in a plane-wave PAW code, using HSEsol, a hybrid of PBEsol with a quarter of exact exchange at short range, with spin. DFT starts from a learned potential's guess (PET-MAD or PET-OMat) where that lies near the starting structure, and from the starting structure too where the guess goes far. A few collinear magnetic orders are tried wherever a moment survives, and the relaxation keeps the starting symmetry unless such an order lowers it. All this is at 0 K, for perfectly ordered crystals, without zero-point energy, spin–orbit coupling, a Hubbard U or long-range dispersion forces. Here r²SCAN relaxes each crystal first and searches its magnetic orders. HSEsol then relaxes it again on a coarser k-mesh, and its energy is corrected to the usual mesh by the change that r²SCAN shows between the two. In HSE06, where we tested it, that leaves an error of about 2 meV per atom in an insulator, and up to 20 in a metal. Where both functionals give a crystal no moments and a gap of over 0.15 eV, and r²SCAN shows that the coarser mesh displaces its structure, that is corrected in the same way.", "caveats": ["HSEsol keeps HSE06's screening length, which HSE06's authors chose partly by its agreement with 13 solids' measured band gaps."]}, "notes": ["HSEsol began from r²SCAN's result, and ran on a coarser k-mesh. Its energy is corrected to the usual mesh by the change that r²SCAN shows between the two, which in a metal leaves it uncertain by 5 to 20 meV per atom."], "values": {"volume_Å3_per_atom": 7.75, "density_g_per_cm3": 2.01, "formation_energy_eV_per_atom": -0.014, "band_gap_eV": 0.0, "magnetic_order": "none"}, "structure": {"origin_choice": 2, "cell": {"a": 3.331, "c": 6.986}, "sites": [["Be", "2a", 0.75, 0.25, 0], ["Be", "2c", 0.25, 0.25, 0.4788], ["Be", "4f", 0.75, 0.25, 0.3035], ["B", "2c", 0.25, 0.25, 0.1696]], "relaxed_in": "HSEsol", "starting_structure": "a measured one from the Crystallography Open Database", "before_relaxation": {"space_group": "P4/nmm", "origin_choice": 2, "cell": {"a": 3.369, "c": 7.05}, "sites": [["Be", "2a", 0.75, 0.25, 0], ["Be", "2c", 0.25, 0.25, 0.481], ["Be", "4f", 0.75, 0.25, 0.304], ["B", "2c", 0.25, 0.25, 0.169]]}}, "measured": ["Measured at an unlisted temperature: a = 3.369 Å and c = 7.050 Å (Becher and Schäfer, Zeitschrift für anorganische und allgemeine Chemie, 1962; COD 1511458). The relaxed volume is 3.1% smaller. In the measured cell, the relaxed fractional coordinates put every atom within 0.02 Å of its measured place."], "notes_on_the_results": {"notes": ["Relaxed Be₄B: space group P4/nmm, 10 atoms in the primitive cell, 7.75 Å³ per atom, 2.01 g/cm³", "Neighbours: Be1 has 4 B at 2.04 Å and 6 Be (2 at 2.12 and 4 at 2.36 Å) [BeB₄ tetrahedron]. Be2 has 12 Be (4 at 2.07, 4 at 2.26 and 4 at 2.37 Å) and 1 B at 2.16 Å. Be3 has 2 B at 1.91 Å and 9 Be at 2.07 to 2.36 Å. B has 9 Be (4 at 1.91, 4 at 2.04 and 1 at 2.16 Å).", "Formation energy: −0.014 eV per atom, from hcp Be (space group P6_3/mmc) and α-rhombohedral B (space group R-3m).", "Magnetism: no moments.", "r²SCAN had relaxed the crystal to 7.85 Å³ per atom.", "Band gap (HSEsol): none, so it is a metal."]}, "run_times": {"this_calculation": ["r²SCAN single point, 6 runs (10 atoms): from 5 s (1,152 k-points) to 22 s (128 k-points, spin-polarised) on 4 vCPUs (Intel Xeon), summing to 65 s.", "r²SCAN relaxation (10 atoms, 486 k-points, 5 steps): 5 s on 4 vCPUs (Intel Xeon).", "r²SCAN relaxation (10 atoms, 1,152 k-points, 6 steps): 12 s on 16 vCPUs (Intel Xeon).", "HSEsol relaxation (10 atoms, 144 k-points, 5 steps): 50 s on 16 vCPUs (Intel Xeon).", "Together these used 21 vCPU-minutes."]}}